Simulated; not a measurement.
{"formula": "Mn3FeCl8", "space_group": "C2/m", "property": "relaxed structure and formation energy", "method": {"name": "r²SCAN+U+rVV10 (U = 1.7 eV on Mn and 2.5 eV on Fe)", "program": "dft", "known_error": "On oxides and halides with a U in our tests, it missed measured formation enthalpies by 0.03 eV per atom and volumes by 2% on average. Its competing phases and elements may have used any of our builds. Put on one zero, their energies agreed within 0.13 meV per atom in nine of ten, but about one magnetic run in fifty ended in another state."}, "notes": ["A learned potential took the relaxation's first steps, and DFT finished it. No distortion of lower symmetry was looked for, except any that an order of spins or orbitals brings, so the crystal may be unstable against one.", "The hull is built from a list of measured and predicted phases of these elements, in the same method. Most of those were relaxed by a learned potential and then loosely by DFT, which in a few left the potential's cell as it was.", "The energies of the metals with a U, and of O₂, F₂ and Cl₂, each have a shift that is fitted to measured formation enthalpies.", "A label such as Mn1 counts that element's sites, in the structure's order.", "The formation energy is relative to Mn's fitted energy, Fe's fitted energy and Cl₂'s fitted energy.", "Our list of phases has no other structure of this formula, so none was compared.", "Its gap is called direct or indirect in the zone of the magnetic cell, which is twice as large as the crystal's primitive cell and folds its bands.", "In our tests on five chlorides and bromides, the gap in r²SCAN with a U was up to 1.5 eV too narrow.", "r²SCAN+U+rVV10 can choose the wrong magnetic order, or give one to a crystal that really has none.", "With a U, an order of the d orbitals can distort a crystal far more than it really does."], "caution": "Some of these results are doubtful; see the notes after them.", "values": {"formation_energy_eV_per_atom": -1.529, "energy_above_hull_meV_per_atom": 1, "band_gap_eV": 3.08, "gap_is_direct": false, "least_direct_gap_eV": 3.09, "density_g_per_cm3": 3.09, "volume_Å3_per_atom": 22.56, "magnetic_order": "antiferromagnetic", "kind_of_order_is_decided_in_this_method": true, "net_moment_μB_per_formula_unit": 0.0, "dimensions_of_bonding": 2, "is_polar": false, "nearest_neighbours_Å": {"Fe–Cl": 2.49, "Mn–Cl": 2.53}, "neighbours": {"Mn1": "6 Cl (2 at 2.53 and 4 at 2.55 Å) [MnCl₆ octahedron, angles 86 to 94°]", "Mn2": "6 Cl (2 at 2.53, 2 at 2.54 and 2 at 2.55 Å) [MnCl₆ octahedron, angles 86 to 94°]", "Fe": "6 Cl (4 at 2.49 and 2 at 2.52 Å) [FeCl₆ octahedron]", "Cl1": "3 Mn (1 at 2.53 and 2 at 2.54 Å)", "Cl2": "1 Fe at 2.52 Å and 2 Mn at 2.53 Å", "Cl3": "1 Fe at 2.49 Å and 2 Mn at 2.55 Å"}, "shortest_distances_of_other_pairs_Å": {"Mn–Mn": 3.65, "Mn–Fe": 3.65}, "lowest_mixture_of_other_formulas": [{"formula": "MnCl2", "space_group": "R-3m", "share_of_atoms": 0.75, "formation_energy_eV_per_atom": -1.635, "structure_is_from": "the Materials Project"}, {"formula": "FeCl2", "space_group": "C2/m", "share_of_atoms": 0.25, "formation_energy_eV_per_atom": -1.217, "structure_is_from": "the Materials Project"}], "energy_above_that_mixture_meV_per_atom": 1}, "structure": {"cell": {"a": 12.399, "b": 7.31, "c": 7.191, "beta": 123.81}, "sites": [["Mn", "2a", 0, 0, 0], ["Mn", "4f", 0.25, 0.25, 0.5], ["Fe", "2b", 0, 0.5, 0], ["Cl", "4i", 0.2453, 0, 0.2512], ["Cl", "4i", 0.2557, 0, 0.749], ["Cl", "8j", 0.0027, 0.2554, 0.244]], "relaxed_in": "r²SCAN+U+rVV10 (U = 1.7 eV on Mn and 2.5 eV on Fe)", "before_relaxation": {"source": "a calculated one from the Alexandria database", "space_group": "R-3m", "cell": {"a": 7.355, "c": 19.066}, "sites": [["Mn", "9d", 0.5, 0, 0.5], ["Fe", "3b", 0, 0, 0.5], ["Cl", "6c", 0, 0, 0.2397], ["Cl", "18h", 0.1635, 0.8365, 0.5723]]}}, "notes_on_the_results": {"notes": ["The crystal's structure is within 0.1 Å of space group R-3m.", "The crystal's relaxation began in space group R-3m with 12 atoms in the primitive cell, and didn't keep that symmetry.", "Through its 6 Cl, each Mn shares edges with 4 Mn and 2 Fe. Through its 6 Cl, Fe shares edges with 6 Mn.", "The strongest bonds, judged by their lengths, form layers, and the shortest contact between those is Cl–Cl at 3.68 Å.", "Occupations of the d shells' natural orbitals, out of 1 for each spin, with U = 2.5 eV on Fe and 1.7 eV on Mn: Mn1, majority 1.00 × 5 and minority 0.10 × 2, 0.02 × 3; Mn2, majority 1.00 × 5 and minority 0.10 × 2, 0.02 × 3; Fe, majority 1.00 × 5 and minority 0.99, 0.13, 0.10, 0.03, 0.02.", "The electrons with a U may settle in several states, and this is the lowest that a search found in this cell. The orbitals with a U have less symmetry than the starting structure, and the atoms were free to follow."]}, "run_times": {"relaxation_and_ground_state": ["The learned potential PET-OMat, first guess at the structure, which DFT may not use (12 atoms): 10 s on 4 vCPUs (Intel Xeon).", "r²SCAN+U+rVV10 single point (12 atoms, 50 k-points, spin-polarised): 54 s on 4 vCPUs (Intel Xeon).", "r²SCAN+U+rVV10 search for the lowest filling of the orbitals, 3 runs (spin-polarised, light settings): from 37 s (24 atoms, 4 k-points) to 10 min (12 atoms, 2×2×2 k-mesh) on 4 vCPUs (Intel Xeon), summing to 18 min.", "r²SCAN+U+rVV10 single point, 18 runs (12 atoms, spin-polarised): from 8 s (24 k-points, light settings) to 46 s (50 k-points) on 4 vCPUs, summing to 6.9 min.", "r²SCAN+U+rVV10 single point, 17 runs (spin-polarised, light settings): from 4 s (24 atoms, 15 k-points) to 16 s (12 atoms, 4×4×4 k-mesh) on 16 vCPUs, summing to 2.3 min.", "r²SCAN+U+rVV10 relaxation, 7 runs (spin-polarised): from 5 s (12 atoms, 48 k-points, 2 steps) to 64 s (12 atoms, 48 k-points, 8 steps) on 16 vCPUs, summing to 2.6 min.", "r²SCAN+U+rVV10 single point with band energies, 2 runs (24 atoms, 72 k-points, spin-polarised): 32 s (bands at 22 k-points) and 65 s (bands at 54 k-points) on 16 vCPUs.", "Together these used 3.5 vCPU-hours."]}}